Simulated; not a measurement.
{"formula": "Ca6PtSb2", "space_group": "P-62m", "property": "relaxed structure and formation energy", "method": {"name": "r²SCAN+rVV10", "program": "dft", "known_error": "On compounds with a large volume per atom in our tests, it missed measured formation enthalpies by 0.06 eV per atom and volumes by 1.7% on average. Its competing phases and elements may have used any of our builds. Put on one zero, their energies agreed within 0.13 meV per atom in nine of ten, but about one magnetic run in fifty ended in another state."}, "notes": ["A learned potential took the relaxation's first steps, and DFT finished it. No distortion of lower symmetry was looked for, except any that an order of spins or orbitals brings, so the crystal may be unstable against one.", "The values with spin–orbit coupling rest on a further run, with no atom moved and the spins started along c. All the others leave it out.", "The hull is built from a list of measured and predicted phases of these elements, in the same method. Most of those were relaxed by a learned potential and then loosely by DFT, which in a few left the potential's cell as it was.", "In our tests the cohesive energies of 22 transition metals missed by 0.4 eV per atom on average, and a compound carries its elements' errors in proportion.", "The states at the Fermi level are averaged over about 0.1 eV.", "A label such as Ca1 counts that element's sites, in the structure's order.", "The formation energy is relative to fcc Ca, fcc Pt and rhombohedral Sb.", "Our list of phases has no other structure of this formula, so none was compared."], "caution": "Some of these results are doubtful; see the notes after them.", "structure": {"cell": {"a": 8.226, "c": 4.483}, "sites": [["Ca", "3f", 0.4041, 0, 0], ["Ca", "3g", 0.7567, 0, 0.5], ["Pt", "1a", 0, 0, 0], ["Sb", "2d", "1/3", "2/3", 0.5]], "relaxed_in": "r²SCAN+rVV10", "before_relaxation": {"source": "a calculated one from the Alexandria database", "space_group": "P-62m", "cell": {"a": 8.305, "c": 4.507}, "sites": [["Ca", "3f", 0.4027, 0, 0], ["Ca", "3g", 0.7562, 0, 0.5], ["Pt", "1a", 0, 0, 0], ["Sb", "2d", "1/3", "2/3", 0.5]]}}, "values": {"formation_energy_eV_per_atom": -0.934, "energy_above_hull_meV_per_atom": 47, "cohesive_energy_eV_per_atom": 3.71, "band_gap_eV": 0.0, "states_at_fermi_level_per_eV_per_atom": 0.46, "unenhanced_sommerfeld_coefficient_mJ_per_K2_per_mol_of_atoms": 1.08, "density_g_per_cm3": 4.29, "volume_Å3_per_atom": 29.19, "magnetic_order": "ferromagnetic", "kind_of_order_is_decided_in_this_method": false, "net_moment_μB_per_formula_unit": 0.73, "formation_energy_with_spin_orbit_eV_per_atom": -0.931, "band_gap_with_spin_orbit_eV": 0.0, "states_at_fermi_level_with_spin_orbit_per_eV_per_atom": 0.47, "dimensions_of_bonding": 3, "is_polar": false, "nearest_neighbours_Å": {"Ca–Pt": 3.0, "Ca–Sb": 3.18}, "neighbours": {"Ca1": "1 Pt at 3.32 Å, 4 Sb at 3.36 Å and 6 Ca (4 at 3.66 and 2 at 3.67 Å)", "Ca2": "2 Pt at 3.00 Å, 2 Sb at 3.18 Å and 8 Ca (2 at 3.47, 4 at 3.66 and 2 at 3.67 Å)", "Pt": "9 Ca (6 at 3.00 and 3 at 3.32 Å) [tricapped trigonal prism]", "Sb": "9 Ca (3 at 3.18 and 6 at 3.36 Å) [tricapped trigonal prism]"}, "lowest_mixture_of_other_formulas": [{"formula": "Ca5Sb3", "space_group": "Pnma", "share_of_atoms": 0.444, "formation_energy_eV_per_atom": -1.196, "structure_is_from": "the Materials Project"}, {"formula": "Ca5Pt2", "space_group": "C2/c", "share_of_atoms": 0.389, "formation_energy_eV_per_atom": -0.699, "structure_is_from": "the Materials Project"}, {"formula": "Ca2Sb", "space_group": "I4/mmm", "share_of_atoms": 0.167, "formation_energy_eV_per_atom": -1.066, "structure_is_from": "the Materials Project"}], "energy_above_that_mixture_meV_per_atom": 47}, "notes_on_the_results": {"notes": ["The magnetic order is undecided, since a rougher run with opposed spins, which are slight within the atomic spheres, ended near or below parallel spins and wasn't followed up. DFT often gives a metal weak moments that the real one lacks, so this one's may not be real."]}, "run_times": {"relaxation_and_ground_state": ["The learned potential PET-MAD, first guess at the structure, which DFT may not use (9 atoms): 11 s on 4 vCPUs (AMD EPYC).", "r²SCAN+rVV10 single point, 6 runs (9 atoms): from 13 s (200 k-points, light settings) to 35 s (200 k-points, spin-polarised, light settings) on 4 vCPUs (AMD EPYC), summing to 2.4 min.", "r²SCAN+rVV10 single point, 6 runs (spin-polarised): from 13 s (9 atoms, 288 k-points, light settings) to 48 s (18 atoms, 144 k-points, light settings) on 16 vCPUs (AMD EPYC), summing to 2.5 min.", "r²SCAN+rVV10 relaxation, 3 runs (9 atoms): from 12 s (396 k-points, 4 steps) to 22 s (396 k-points, spin-polarised, 3 steps) on 16 vCPUs (AMD EPYC), summing to 56 s.", "r²SCAN+rVV10 single point with band energies (9 atoms, 396 k-points, bands at 98 k-points, spin-polarised): 35 s on 16 vCPUs (AMD EPYC).", "r²SCAN+rVV10 single point with density of states (9 atoms, 112 k-points, 896-point k-mesh for the density of states, spin-polarised): 20 s on 16 vCPUs (AMD EPYC).", "r²SCAN+rVV10+SOC single point with density of states (9 atoms, 112 k-points, 896-point k-mesh for the density of states): 51 s on 16 vCPUs (AMD EPYC).", "Together these used 94 vCPU-minutes."]}}